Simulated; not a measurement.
{"formula": "YMgAu4", "space_group": "C2/m", "property": "electric field gradients and quadrupole couplings", "method": {"name": "r²SCAN", "program": "dft", "known_error": "These runs use's own PAW data, which differ from the ground state's."}, "notes": ["The gradients are for atoms at rest. Vzz is the tensor's principal value of largest size. A coupling is the size of eQVzz/h, for the isotope's tabulated quadrupole moment Q (Stone, IAEA, INDC(NDS)-0833, 2021). A site's number counts its element's sites in the structure's order.", "Spin–orbit coupling is left out, which can move the gradients at and beside Au. In our tests it moved some heavy elements' by next to nothing, and Bi's in Bi₂Se₃ by over half."], "caution": "Some of these results are doubtful; see the notes after them.", "values": {"sites": {"Y": {"Vzz_1e21_V_per_m2": 1.68, "asymmetry": 0.39}, "Mg": {"Vzz_1e21_V_per_m2": -0.28, "asymmetry": 0.23, "isotope": "25Mg", "quadrupole_coupling_size_MHz": 1.33, "highest_NQR_line_MHz": 0.396}, "Au1": {"Vzz_1e21_V_per_m2": -12.9, "asymmetry": 0.17, "Vzz_axis": "at 71° to its shortest bond (to Mg)", "isotope": "197Au", "quadrupole_coupling_size_MHz": 171, "highest_NQR_line_MHz": 86.0}, "Au2": {"Vzz_1e21_V_per_m2": -11.2, "asymmetry": 0.2, "Vzz_axis": "along its bonds to Au and Mg", "isotope": "197Au", "quadrupole_coupling_size_MHz": 148, "highest_NQR_line_MHz": 74.5}}}, "structure": {"cell": {"a": 9.475, "b": 3.7, "c": 7.093, "beta": 110.63}, "sites": [["Y", "2a", 0, 0, 0], ["Mg", "2c", 0, 0, 0.5], ["Au", "4i", 0.3377, 0, 0.1887], ["Au", "4i", 0.3372, 0, 0.6566]], "relaxed_in": "r²SCAN", "starting_structure": "a calculated one from the Alexandria database"}, "ground_state": {"method": "r²SCAN", "program": "dft", "energy_above_hull_meV_per_atom": 29, "magnetic_order": "none"}, "notes_on_the_results": {"notes": ["By Löwdin's projections in the DFT code, Au1's d orbitals hold 9.72 electrons, and dxy + dx²−y² − (dxz + dyz)/2 − dz² is +0.04, with z along the axis of Vzz; Au2's d orbitals hold 9.74 electrons, and dxy + dx²−y² − (dxz + dyz)/2 − dz² is 0.00, with z along the axis of Vzz. These counts move charge from anions to cations, so they compare only between sites with like neighbours, and to about 0.03 electron. A positive imbalance makes Vzz more positive, but uneven p orbitals, which aren't counted, often outweigh it.", "The gradient at Au1 and Au2 is less sure than the known error says. Those of linear gold(I) were 11 to 38% too small, and those of square-planar gold(III) up to 1.9 mm/s off, most of all where the measured one is near zero.", "At Y and Mg, a coarser mesh of k-points may change the gradient by up to a quarter, or by 0.04 × 10²¹ V/m² where it is small."]}, "run_times": {"this_property": ["r²SCAN single point with electric field gradients (6 atoms, 3,750 k-points): 56 s on 16 vCPUs (Intel Xeon).", "r²SCAN single point with electric field gradients on a coarser k-mesh as a check (6 atoms, 1,728 k-points): 91 s on 4 vCPUs (Intel Xeon).", "r²SCAN single point (6 atoms, 810 k-points): 42 s on 4 vCPUs (AMD EPYC).", "Together these used 24 vCPU-minutes."]}}